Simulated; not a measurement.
{"material": "amorphous Ti₆₀Nb₂₆Hf₁₄ oxide", "nominal_atomic_percent": {"Hf": 4.47, "Nb": 8.31, "O": 68.05, "Ti": 19.17}, "how_its_cells_were_made": "The learned potential PET-MAD-S 1.6 cooled 6 melts of about 98 atoms (starting temperature 3200 to 4200 K) at 69 to 93 K/ps, with its pressure corrected to DFT's, to 45% of their starting temperature, and then to 300 K in a few ps. VASP, in r²SCAN+rVV10 without spin, then relaxed each glass's atoms and volume at 0 K. Springs kept the hot anions from pairing. So fast a quench leaves more disorder than a real glass has, and the composition may really crystallise or unmix.", "cells": 6, "density": {"method": "The volume that VASP's r²SCAN+rVV10 gave after the learned potential's quench.", "known_error": "It was 4% from the measured density (root mean square) in 45 oxide glasses and dense films.", "g_per_cm3": 4.94}, "thermal_conductivity": {"method": "Calculated by the harmonic theory of Allen and Feldman, in r²SCAN+rVV10 without spin, by our plane-wave PAW DFT code. That relaxed each cell's atoms again at its volume, to 0.003 eV/Å, and found its force constants by perturbation theory, at 500 eV and Γ. They were interpolated to 4×4×4 wavevectors, with the long-ranged forces of the Born charges. A mode's diffusivity sums its couplings to the others by the heat flux, and we gave that sum's delta function a Gaussian's standard deviation of 1.2 meV, which is four spacings of the lower half of the modes. The modes have Bose–Einstein statistics, and the structure is frozen at every temperature. Anharmonicity, the long free paths of sound waves, any electrons' heat and a film's interfaces are left out.", "known_error": "It usually reads low, and it failed its check on films. For about 55 bulk oxide glasses at room temperature, it gave a median 0.8 of the measured value, and 0.65 to 1.1 for eight in ten. About a quarter of those were measured as diffusivities, which we multiplied by our own heat capacities. For 19 oxide and nitride films the median was 0.8 too, but that range was 0.5 to 1.6, and it predicted the changes between one laboratory's films no better than assuming none. In–Zn and In–Ga–Zn oxides read 0.45 to 0.75, and no oxide of Hf or Zr could be checked. Other temperatures are nearly unchecked, and the cold values can be much lower still, as Si₃N₄'s was at 100 K.", "numerical_tests": "In tests on three to fourteen oxide cells each, other k-points, a higher cutoff or HSE06 moved the value at 300 K by under 2%. Twice the atoms moved Al₂O₃'s by 2%, and SiO₂'s by −1 ± 8%. VASP's force constants, with our own sum, agreed within 3% in two cells.", "cautions": ["Some of these results are doubtful; see the notes after them."], "at_300_k_w_per_m_k": 0.979, "its_standard_error_over_the_cells": 0.01, "by_cell_at_300_k_w_per_m_k": {"1": 1.0, "2": 0.952, "3": 0.972, "4": 1.02, "5": 0.966, "6": 0.956}, "thermal_diffusivity_at_300_k_mm2_per_s": 0.39, "by_temperature_w_per_m_k": {"100 K": 0.442, "150 K": 0.642, "200 K": 0.792, "250 K": 0.9, "300 K": 0.979, "400 K": 1.08, "500 K": 1.14, "600 K": 1.17}, "notes_on_the_results": {"cautions": ["In cells 3 and 6, some interpolated modes away from Γ are imaginary, and are left out."]}}, "minimum_thermal_conductivity": {"method": "Cahill and Pohl's formula, for comparison, with the speeds of sound from Voigt's averages of VASP's r²SCAN+rVV10 elastic constants. For those a learned potential proposed how the ions follow a strain.", "known_error": "For about 75 oxides and nitrides, the value at 300 K was a median 1.0 times the measured one, and 0.7 to 1.6 for eight in ten. Such cells' Young's moduli average about a fifth under the measured ones, so the speeds are probably a tenth low.", "longitudinal_and_transverse_speeds_km_per_s": [5.54, 2.95], "at_300_k_w_per_m_k": 1.1, "at_high_temperature_w_per_m_k": 1.2}, "thermodynamics": {"method": "Our harmonic sums over the same r²SCAN+rVV10 modes of our DFT code, at constant volume.", "known_error": "They weren't checked against measurements. They leave out anharmonicity, expansion, the glass transition and the configurational entropy.", "heat_capacity_j_per_g_k": {"100 K": 0.19, "150 K": 0.302, "200 K": 0.392, "250 K": 0.459, "300 K": 0.509, "400 K": 0.574, "500 K": 0.611, "600 K": 0.634}, "vibrational_entropy_at_300_k_j_per_k_and_mole_of_atoms": 17.9, "zero_point_energy_mev_per_atom": 73.3}, "vibrations": {"method": "Our sums over the same harmonic r²SCAN+rVV10 modes and Allen–Feldman diffusivities of our DFT code, with the cells pooled. A participation ratio is 1 where all atoms share a mode's energy equally.", "known_error": "They weren't checked against measurements. In four cells of various glasses, VASP's wavenumbers agreed within about 5 cm⁻¹ (root mean square). So small a cell describes the lowest band poorly, and overstates a localised mode's participation ratio.", "columns": ["per cent of the modes", "their mean diffusivity in mm²/s", "per cent of the conductivity at 300 K", "their mean participation ratio at Γ", "per cent of the infrared intensity at Γ, by the Born charges of every cell"], "by_wavenumber_per_cm": {"0 to 50": [1.1, 1.268, 4.7, 0.15, 0.1], "50 to 100": [5.2, 0.584, 10.6, 0.24, 0.7], "100 to 150": [7.6, 0.457, 11.7, 0.33, 1.9], "150 to 200": [8.5, 0.416, 11.6, 0.43, 3.6], "200 to 250": [8.9, 0.406, 11.5, 0.46, 5.8], "250 to 300": [8.7, 0.388, 10.2, 0.46, 9.0], "300 to 350": [8.1, 0.362, 8.4, 0.45, 9.5], "350 to 400": [7.4, 0.334, 6.7, 0.44, 9.2], "400 to 450": [7.4, 0.309, 5.7, 0.42, 9.8], "450 to 500": [6.9, 0.297, 4.8, 0.39, 9.3], "500 to 550": [6.0, 0.281, 3.6, 0.36, 10.2], "550 to 600": [5.1, 0.288, 2.8, 0.33, 10.0], "600 to 650": [4.8, 0.281, 2.4, 0.31, 6.6], "650 to 700": [3.6, 0.272, 1.5, 0.27, 5.2], "700 to 750": [2.1, 0.314, 0.9, 0.29, 2.5], "750 to 800": [2.6, 0.364, 1.2, 0.28, 2.2], "800 to 850": [2.7, 0.316, 0.9, 0.23, 2.3], "850 to 900": [2.1, 0.283, 0.6, 0.17, 1.2], "900 to 950": [1.3, 0.216, 0.2, 0.11, 0.9], "950 to 1000": [0.1, 0.08, 0.0, 0.05, 0.1]}}, "dielectric_response": {"method": "Perturbation theory in r²SCAN+rVV10 by our DFT code, on a shifted 2×2×2 mesh, with the ions' part from the harmonic modes at Γ. One soft mode can dominate that part in a cell, so these are medians over every cell.", "known_error": "These weren't themselves checked against measurements. In 356 oxide cells both constants were a median 2% above those of a method in VASP, whose static constant erred by about 25% against measured oxides. That one was 1.6 to 1.8 times too high for five of nine films with much La or Zr, and only 0.4 to 0.6 of the four highest measured constants, those of Nb₂O₅, SrTa₂O₆, LaLuO₃ and a bismuth borate.", "electronic_dielectric_constant": 5.23, "static_dielectric_constant": 27.5, "mean_born_charges_e": {"Hf": 5.52, "Nb": 6.32, "O": -2.6, "Ti": 5.17}}, "run_times": ["r²SCAN+rVV10 relaxation, perturbation theory with a field and Allen–Feldman sums in our DFT code, 6 runs (97 to 100 atoms): 488 to 562 s each on 16 vCPUs (AMD EPYC)."]}